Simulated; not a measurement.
{"formula": "Sr2BiScO6", "space_group": "P2_1/c", "property": "Seebeck coefficient against doping and temperature", "of": {"carriers": "electrons"}, "method": {"name": "Boltzmann equation at a constant relaxation time, on HSE06's bands with spin–orbit coupling, as our own script fitted them to its levels and r²SCAN's", "program": "The DFT code and BoltzTraP2 26.3.1", "known_error": "In our only tests with gaps over 1 eV in r²SCAN, on three oxides and TiCoSb, whose gaps reach 2.2 eV, it fell short of all 14 measured coefficients, typically by a third. Our checks add no k-points between the lines that a note describes, so a value can occasionally be off by several times what they show, above all where many bands cross near an edge, as in a supercell."}, "notes": ["Each mass is that of one parabolic band with as many electrons and the same conductivity or Seebeck coefficient.", "The values without an axis are for grains of all orientations side by side. In so low a symmetry the axes are the conductivity's principal ones, which are found anew at each doping and temperature.", "While one sign of carrier conducts, the coefficient depends on how the relaxation time changes with energy, and not on its length. The second set of values has scattering in proportion to the density of states, which in doped crystals missed measurements by more, nearly always falling short, and sometimes had the wrong sign.", "The highest power factor is sought among the dopings of 10¹⁷ to 10²¹ per cm³ that give the coefficient the carriers' own sign, and leave the Fermi level within 0.5 eV of the gap.", "Doping only moves the Fermi level in the static crystal's bands, which is crude at 10²¹ per cm³. Phonon drag and polarons are left out, and whether the crystal can be so doped or so heated isn't calculated.", "The remaining notes are on the crystal's structure and ground state.", "The gap in r²SCAN is typically 20 to 30% too narrow, by our tests."], "structure": {"cell": {"a": 5.785, "b": 5.827, "c": 10.029, "beta": 125.2}, "sites": [["Sr", "4e", 0.2574, 0.0331, 0.7502], ["Bi", "2a", 0, 0, 0], ["Sc", "2d", 0.5, 0, 0.5], ["O", "4e", 0.1755, 0.0186, 0.2499], ["O", "4e", 0.252, 0.714, 0.0393], ["O", "4e", 0.3254, 0.2139, 0.0393]], "relaxed_in": "r²SCAN", "starting_structure": "a calculated one from the Alexandria database"}, "values": {"net_doping_per_cm3": [1e+18, 1e+19, 1e+20, 1e+21], "seebeck_coefficient_microvolt_per_K": {"300 K": [-498, -307, -147, -48], "600 K": [-618, -421, -234, -90], "900 K": [-682, -484, -290, -124]}, "seebeck_coefficient_with_scattering_by_density_of_states_microvolt_per_K": {"300 K": [-400, -210, -82, -14], "600 K": [-524, -328, -154, -34], "900 K": [-593, -396, -208, -59]}, "seebeck_coefficient_by_axis_microvolt_per_K": {"best conducting": {"300 K": [-496, -305, -146, -48], "600 K": [-617, -420, -233, -91], "900 K": [-681, -483, -290, -124]}, "second": {"300 K": [-495, -304, -145, -47], "600 K": [-616, -419, -232, -90], "900 K": [-680, -483, -290, -124]}, "third": {"300 K": [-502, -311, -150, -48], "600 K": [-620, -423, -236, -90], "900 K": [-683, -485, -292, -124]}}, "conductivity_over_relaxation_time_1e18_per_ohm_m_s": {"300 K": [0.042, 0.42, 4.1, 34], "600 K": [0.039, 0.39, 3.8, 33], "900 K": [0.036, 0.36, 3.5, 30]}, "conductivity_over_relaxation_time_by_axis_1e18_per_ohm_m_s": {"best conducting": {"300 K": [0.044, 0.44, 4.2, 35], "600 K": [0.041, 0.41, 4.0, 34], "900 K": [0.037, 0.37, 3.6, 31]}, "second": {"300 K": [0.043, 0.43, 4.1, 34], "600 K": [0.039, 0.39, 3.8, 32], "900 K": [0.035, 0.35, 3.5, 30]}, "third": {"300 K": [0.04, 0.4, 3.9, 34], "600 K": [0.038, 0.38, 3.7, 32], "900 K": [0.035, 0.35, 3.4, 30]}}, "fermi_level_above_the_conduction_band_bottom_eV": {"300 K": [-0.07, -0.01, 0.07, 0.27], "600 K": [-0.22, -0.1, 0.03, 0.25], "900 K": [-0.4, -0.22, -0.03, 0.22]}, "conductivity_mass_in_electron_masses": {"300 K": [0.67, 0.67, 0.69, 0.82], "600 K": [0.72, 0.72, 0.74, 0.86], "900 K": [0.79, 0.79, 0.8, 0.93]}, "seebeck_mass_in_electron_masses": {"300 K": [1.0, 1.1, 1.3, 1.6], "600 K": [1.3, 1.3, 1.4, 1.6], "900 K": [1.4, 1.4, 1.5, 1.6]}, "highest_power_factor_over_relaxation_time_1e10_W_per_m_K2_s": {"300 K": 9.2, "600 K": 28, "900 K": 48}, "doping_at_that_power_factor_per_cm3": {"300 K": 2e+20, "600 K": 6e+20, "900 K": 7e+20}, "seebeck_coefficient_at_that_power_factor_microvolt_per_K": {"300 K": -112, "600 K": -119, "900 K": -143}, "gap_of_these_bands_eV": 3.73}, "ground_state": {"method": "r²SCAN", "program": "dft", "energy_above_hull_meV_per_atom": 0, "magnetic_order": "none"}, "notes_on_the_results": {"notes": ["The bands are r²SCAN's, corrected by a fit to HSE06's own levels at 38 k-points. Near the edges the fit misses a point that is left out of it by about 8 meV, on average.", "The bands have a gap of 3.73 eV, against a gap of 2.70 eV in r²SCAN with spin–orbit coupling.", "Within 0.3 eV of their bottom, the conduction bands have minima at Γ (one valley), at the zone-boundary point k = (0.5, 0.5, −0.5) (one valley, shared by 2 bands, 0.05 eV higher) and at Γ (one valley, 0.21 eV higher). Here k is in the reciprocal axes of the conventional cell. Valleys with a barrier of under 15 meV between them count as one. Where two bands cross, the interpolation can make the crossing look like a valley.", "The sums count the calculated bands' states within 1.2 eV of the band edges, with BoltzTraP2's limit on the Fermi function's argument (fd._FD_XMAX) set to 60. For the second set, our script finds the mean squared velocity at each energy in bins of 0.005 meV, on up to eight randomly shifted k-meshes.", "BoltzTraP2 interpolated the bands from 825 k-points that symmetry leaves distinct, and misses further points near the edges by about 3 meV. The crystal's lattice planes lie up to 8.2 Å apart, so each k-point near a band edge was put on a line of 12 across the zone, at right angles to those planes. As a check, the sums were repeated with lines of half as many, and with a Fourier series that is smoother from one line to the next, each time with other random shifts. That changes the given tables of Seebeck coefficients and conductivities by 2% or less, with a coefficient's size taken as at least 86 μV/K and at most 500."]}, "run_times": {"this_property": ["r²SCAN+SOC single point with band energies, 8 runs (20 atoms, 36 k-points): from 16 s (bands at 8 k-points) to 46 s (bands at 71 k-points) on 16 vCPUs (AMD EPYC), summing to 4.0 min.", "Gaussian-process model of a hybrid's correction to the bands, 3 runs: 2 s each on 4 vCPUs (Intel Xeon), summing to 6 s.", "HSE06+SOC single point with band energies, 3 runs (20 atoms, 18 k-points, light settings): from 76 s (bands at 9 k-points) to 1.7 min (bands at 12 k-points) on 32 vCPUs (AMD EPYC), summing to 4.3 min.", "r²SCAN+SOC single point with band energies, 6 runs (20 atoms, 36 k-points): from 36 s to 2.4 min (both of those: bands at 88 k-points) on 16 vCPUs (Intel Xeon), summing to 10 min.", "BoltzTraP2, band interpolation and Boltzmann transport, 3 runs (20 atoms, 19 bands): from 31 s (825 irreducible k-points) to 40 s (483 irreducible k-points) on 4 vCPUs, summing to 1.8 min.", "BoltzTraP2, band interpolation and search for valleys (20 atoms, 19 bands, 301 irreducible k-points): 5 s on 4 vCPUs (AMD EPYC).", "Together these used 6.1 vCPU-hours."]}}